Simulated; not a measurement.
{"formula": "Mg5NiCu4", "space_group": "P4/mmm", "property": "plasma frequency and Fermi velocity", "method": {"name": "r²SCAN", "program": "The DFT code and BoltzTraP2 26.3.1", "known_error": "In our tests on 28 metals, its plasma frequencies missed the measured ones by 13% in the median and were mostly too high, most of all in the magnets Fe and FeSn, at 1.7 and 2.6 times the measured."}, "notes": ["BoltzTraP2 interpolated the bands from 891 irreducible k-points. The sums over the Fermi surface are at 300 K, without spin–orbit coupling. The plasma frequency is Drude's, unscreened. All electrons are taken to have one mean free path λ, which isn't calculated. Correlations that make electrons heavier are left out.", "These are the figures of the magnetic order that is given, and can change much with that order."], "caution": "The crystal's structure or ground state is in some doubt; see the notes after the results.", "values": {"plasma_frequency_eV": 7.18, "rms_fermi_velocity_1e5_m_per_s": 9.25, "resistivity_times_mean_free_path_1e-16_ohm_m2": 9.52, "lowest_plasma_frequency_eV": 7.04, "highest_plasma_frequency_eV": 7.25, "resistivity_times_mean_free_path_along_best_axis_1e-16_ohm_m2": 9.23, "resistivity_times_mean_free_path_along_worst_axis_1e-16_ohm_m2": 10.2, "spin_polarisation_of_current_percent": 14}, "structure": {"cell": {"a": 3.086, "c": 15.633}, "sites": [["Mg", "1a", 0, 0, 0], ["Mg", "2g", 0, 0, 0.2024], ["Mg", "2g", 0, 0, 0.4054], ["Ni", "1d", 0.5, 0.5, 0.5], ["Cu", "2h", 0.5, 0.5, 0.1008], ["Cu", "2h", 0.5, 0.5, 0.305]], "relaxed_in": "r²SCAN", "starting_structure": "a calculated one from the Alexandria database"}, "ground_state": {"method": "r²SCAN", "program": "dft", "energy_above_hull_meV_per_atom": 58, "magnetic_order": "ferromagnetic", "kind_of_order_is_decided_in_this_method": false}, "notes_on_the_results": {"notes": ["The plasma frequency is 7.25 eV in the ab plane and 7.04 along c, with a root mean square of 7.18.", "The resistivity times λ is 9.23 × 10⁻¹⁶ Ω m² in the ab plane and 10.2 along c, with a harmonic mean of 9.52.", "The mean plasma frequency is 5.42 eV for the majority spin and 4.72 eV for the minority spin, which add in squares. In these sums the two spins have 0.16 and 0.19 states per eV and atom, with root-mean-square velocities of 10.4 and 8.20 × 10⁵ m/s. With one relaxation time, the current's spin polarisation is 14%, in favour of the majority spin.", "The remaining notes are on the crystal's structure and ground state.", "The magnetic order is undecided, since the lowest states are too close to rank with confidence. DFT often gives a metal weak moments that the real one lacks, so this one's may not be real."]}, "run_times": {"this_property": ["r²SCAN single point with band energies, 8 runs (10 atoms, 576 k-points, spin-polarised): from 16 s (bands at 63 k-points) to 34 s (bands at 320 k-points) on 16 vCPUs (AMD EPYC), summing to 3.4 min.", "BoltzTraP2, band interpolation and Boltzmann transport, 4 runs (10 atoms, 17 bands): from 27 s (330 irreducible k-points) to 32 s (144 irreducible k-points) on 4 vCPUs (AMD EPYC), summing to 1.9 min.", "Together these used 61 vCPU-minutes."]}}